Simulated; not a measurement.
{"formula": "FeAl", "space_group": "P4/mmm", "property": "the elastic constants, and the bulk, shear and Young's moduli", "method": {"name": "small strains, starting from the crystal as relaxed in LAK", "program": "VASP 6.6.1", "run_in": "LAK", "as_run": ["VASP strained the relaxed crystal, in LAK."], "by_quantity": ["elastic constant C₁₁, elastic constant C₁₂, elastic constant C₁₃, elastic constant C₃₃, elastic constant C₄₄, elastic constant C₆₆: LAK; from a calculation that gave no moduli"], "in_general": "The cell is strained slightly along each independent direction, its atoms are relaxed, and the elastic constants are read from the stresses, in the ground state's own method and magnetic order. The moduli are Hill's means for a dense polycrystal at 0 K. They say how a perfect crystal gives at first, and nothing of when it yields or breaks. Our DFT code, VASP or ABINIT gives the forces and stresses, and our own scripts fit the constants to them. Outside our DFT code they also relax the atoms, and they correct VASP's stress for its cutoff."}, "notes": ["VASP strained the relaxed crystal, in LAK."], "caution": "Some of these results are doubtful; see the notes after them.", "values": {"bulk_modulus_in_GPa": null, "shear_modulus_in_GPa": null, "Young's_modulus_in_GPa": null}, "structure": {"cell": {"a": 3.15, "c": 2.714}, "sites": [["Fe", "1a", 0, 0, 0], ["Al", "1d", 0.5, 0.5, 0.5]], "relaxed_in": "LAK", "starting_structure": "a measured one from the Crystallography Open Database"}, "notes_on_the_results": {"notes": ["Elastic constants in GPa (atoms relaxed under strains of about 2%, x along a and y in the plane of a and b): C₁₁ = 104, C₁₂ = 135, C₁₃ = 69.2, C₃₃ = 273, C₄₄ = 91.6, C₆₆ = 140.", "The crystal is mechanically unstable, and has no moduli: a strain in the proportions ε₁ = 1, ε₂ = −1 lowers its energy."], "on_the_method": {"caveats": ["The crystal is mechanically unstable, and has no moduli: a strain in the proportions ε₁ = 1, ε₂ = −1 lowers its energy."]}}, "run_times": {"this_calculation": ["The learned potential PET-OMat, finite-difference Hessian to precondition DFT's relaxation, 5 runs (4 atoms): 1 s each on 4 vCPUs (AMD EPYC), summing to 5 s.", "VASP, LAK relaxation in a fixed cell for the elastic constants, 4 runs (4 atoms, 7,803 k-points, spin-polarised, 1 step): 12 to 33 min each on 32 vCPUs, summing to 90 min.", "VASP, LAK relaxation in a fixed cell for the elastic constants (4 atoms, 7,803 k-points, spin-polarised, 1 step): 11 min on 16 vCPUs (AMD EPYC).", "Together these used 51 vCPU-hours."]}}